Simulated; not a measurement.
{"formula": "TiIr6Al5", "space_group": "Immm", "property": "plasma frequency and Fermi velocity", "method": {"name": "r²SCAN", "program": "The DFT code and BoltzTraP2 26.3.1", "known_error": "In our tests on 28 metals, its plasma frequencies missed the measured ones by 13% in the median and were mostly too high, most of all in the magnets Fe and FeSn, at 1.7 and 2.6 times the measured."}, "notes": ["BoltzTraP2 interpolated the bands from 520 irreducible k-points. The sums over the Fermi surface are at 300 K, without spin–orbit coupling. The plasma frequency is Drude's, unscreened. All electrons are taken to have one mean free path λ, which isn't calculated. Correlations that make electrons heavier are left out."], "structure": {"cell": {"a": 4.172, "b": 6.302, "c": 12.517}, "sites": [["Ti", "2a", 0, 0, 0], ["Ir", "4h", 0, 0.2458, 0.5], ["Ir", "8l", 0, 0.252, 0.167], ["Al", "2d", 0.5, 0, 0.5], ["Al", "4i", 0, 0, 0.3326], ["Al", "4j", 0.5, 0, 0.1664]], "relaxed_in": "r²SCAN", "starting_structure": "a calculated one from the Alexandria database"}, "values": {"plasma_frequency_eV": 3.3, "rms_fermi_velocity_1e5_m_per_s": 4.72, "resistivity_times_mean_free_path_1e-16_ohm_m2": 22.6, "lowest_plasma_frequency_eV": 1.45, "highest_plasma_frequency_eV": 5.25, "resistivity_times_mean_free_path_along_best_axis_1e-16_ohm_m2": 9.02, "resistivity_times_mean_free_path_along_worst_axis_1e-16_ohm_m2": 106}, "ground_state": {"method": "r²SCAN", "program": "dft", "energy_above_hull_meV_per_atom": 21, "magnetic_order": "none"}, "notes_on_the_results": {"notes": ["The plasma frequency is 5.25 eV along b, 1.71 along a and 1.45 along c, with a root mean square of 3.30. On their own k-mesh, these sums have 0.26 states per eV and atom at the Fermi level.", "The resistivity times λ is 9.02 × 10⁻¹⁶ Ω m² along b, 79.0 along a and 106 along c, with a harmonic mean of 22.6."]}, "run_times": {"this_property": ["r²SCAN single point with band energies, 5 runs (12 atoms, 320 k-points): from 7 s (bands at 77 k-points) to 18 s (bands at 520 k-points) on 16 vCPUs (AMD EPYC), summing to 66 s.", "BoltzTraP2, band interpolation and Boltzmann transport, 3 runs (12 atoms, 7 bands): from 6 s (77 irreducible k-points) to 8 s (520 irreducible k-points) on 4 vCPUs (AMD EPYC), summing to 21 s.", "Together these used 19 vCPU-minutes."]}}